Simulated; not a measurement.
{"formula": "SrNi2Si", "space_group": "Pmmn", "property": "electron–phonon coupling and superconductivity", "method": {"name": "Harmonic phonons and their coupling to the electrons by linear response in r²SCAN, without spin–orbit coupling, and then the isotropic Eliashberg equations, with an assumed μ* of 0.13, the conventional value (arXiv:cond-mat/9604124), which we take at the phonons' root mean square energy", "program": "dft", "known_error": "In our tests on 39 superconductors it gave 0.3 to 5.5 times the measured transition temperature, and typically 1.3 times, on 20 its λ was typically 1.5 times the value inferred from experiment, and a few metals that hardly superconduct, or don't, got transitions of up to 12 K."}, "notes": ["The mesh of phonons stands for a supercell 12 Å wide. The electrons' smearing of 0.4 eV, with which the phonons were calculated, can hide a weak charge-density wave. For the sums over the Fermi surface, the phonons and their coupling were interpolated onto a much denser mesh.", "A transition temperature of zero means that none was found down to 0.1 K."], "caution": "Some of these results are doubtful; see the notes after them.", "values": {"electron_phonon_coupling_lambda": 0.16, "lambda_by_the_element_that_moves": {"Sr": 0.04, "Ni": 0.09, "Si": 0.04}, "three_lowest_branches_share_of_lambda_percent": 14, "most_strongly_coupled_share_of_the_zone_that_gives_half_of_lambda_percent": 41, "superconducting_temperature_K": 0.0, "superconducting_temperature_at_other_mu_star_K": {"0.10": 0, "0.16": 0}, "superconducting_temperature_anisotropic_K": 0.0, "sommerfeld_coefficient_with_phonon_enhancement_mJ_per_K2_per_mol_of_formula_units": 3.7, "states_of_both_spins_at_fermi_level_per_eV_per_atom": 0.33, "plasma_energy_eV": 4.1, "root_mean_square_fermi_speed_1e6_m_per_s": 0.59, "coupling_weighted_logarithmic_mean_phonon_energy_meV": 19, "coupling_weighted_root_mean_square_phonon_energy_meV": 24, "lambda_times_mean_square_phonon_energy_meV2": 95, "phonon_energy_below_which_half_of_lambda_lies_meV": 20, "highest_phonon_energy_meV": 49}, "structure": {"origin_choice": 2, "cell": {"a": 3.994, "b": 6.483, "c": 5.671}, "sites": [["Sr", "2a", 0.25, 0.25, 0.1179], ["Ni", "4e", 0.25, 0.0645, 0.6009], ["Si", "2b", 0.25, 0.75, 0.4046]], "relaxed_in": "r²SCAN", "starting_structure": "a calculated one from the Open Quantum Materials Database"}, "ground_state": {"method": "r²SCAN", "program": "dft", "energy_above_hull_meV_per_atom": 0, "magnetic_order": "none"}, "notes_on_the_results": {"notes": ["With an eighth of the points on the mesh for the Fermi surface, λ comes out within 1%. The full mesh's density of states is within 3% of the converged one. The phonons' own mesh wasn't refined. At q = (0, 0.5, 0), q = (0, 0.5, 0.5), q = (0.5, 0, 0), q = (0.5, 0, 0.5), q = (0.5, 0.5, 0) and q = (0.5, 0.5, 0.5) in the reciprocal axes of the cell that is given, where a distortion would double the primitive cell, the phonons are merely interpolated, so an instability there could be missed."]}, "run_times": {"this_property": ["r²SCAN single point, 2 runs (8 atoms): 7 s (60 k-points) and 21 s (600 k-points) on 4 vCPUs (Intel Xeon).", "r²SCAN relaxation (8 atoms, 280 k-points, 4 steps): 8 s on 16 vCPUs (AMD EPYC).", "r²SCAN DFPT electron–phonon coupling with its ground state, Boltzmann resistivity and Eliashberg equations (8 atoms, 324 k-points, 12-point q-mesh, 6,144-point fine k- and q-mesh): 21 min on 60 vCPUs (Intel Xeon).", "Together these used 21 vCPU-hours."]}}